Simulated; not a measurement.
{"formula": "C11H7Br2N5O6", "space_group": "P-1", "property": "refractive index and optical absorption", "method": {"name": "r²SCAN+rVV10 by independent particles, moved to HSE06's gap, without excitons, local fields, phonons or spin–orbit coupling", "program": "dft", "known_error": "In our tests on three crystals of molecules or rare-gas atoms the refractive index was 6 to 9% too high, partly because their relaxed cells are denser than the measured ones."}, "notes": ["Local fields, which are strong in a molecule or a molecular ion, would lower the index most along its bonds, and can halve the birefringence, though they hardly changed a carbonate's.", "The onsets rest on HSE06's gap, which is too narrow in such crystals, and leave out excitons, which lower a real edge and so take back much of that error, or reverse it. In our two tests, that gap lay 0.3 and 0.4 eV above the measured edge of absorption.", "Coordinates of k are in the reciprocal axes of the conventional cell."], "caution": "The crystal's structure or ground state is in some doubt; see the notes after the results.", "structure": {"cell": {"a": 7.221, "b": 10.098, "c": 10.752, "alpha": 66.82, "beta": 84.31, "gamma": 91.72}, "sites": [["C", "2i", 0.0074, 0.0231, 0.1478], ["C", "2i", 0.0371, 0.8295, 0.9436], ["C", "2i", 0.0837, 0.7478, 0.6561], ["C", "2i", 0.0814, 0.7422, 0.318], ["C", "2i", 0.089, 0.2026, 0.6672], ["C", "2i", 0.13, 0.065, 0.7509], ["C", "2i", 0.1404, 0.6046, 0.7137], ["C", "2i", 0.1449, 0.4578, 0.1494], ["C", "2i", 0.1826, 0.9739, 0.1321], ["C", "2i", 0.1959, 0.3185, 0.214], ["C", "2i", 0.2142, 0.834, 0.2164], ["H", "2i", 0.0656, 0.3435, 0.9024], ["H", "2i", 0.1105, 0.6341, 0.3833], ["H", "2i", 0.2342, 0.5419, 0.0678], ["H", "2i", 0.2655, 0.0264, 0.7382], ["H", "2i", 0.2905, 0.0419, 0.0542], ["H", "2i", 0.3481, 0.4679, 0.729], ["H", "2i", 0.3993, 0.6389, 0.6055], ["O", "2i", 0.0999, 0.2405, 0.9601], ["O", "2i", 0.1841, 0.4054, 0.4722], ["O", "2i", 0.1874, 0.7819, 0.9288], ["O", "2i", 0.3878, 0.2512, 0.5551], ["O", "2i", 0.4113, 0.6517, 0.2448], ["O", "2i", 0.4733, 0.1265, 0.8624], ["N", "2i", 0.0215, 0.506, 0.8137], ["N", "2i", 0.0793, 0.2171, 0.3093], ["N", "2i", 0.2302, 0.2934, 0.5571], ["N", "2i", 0.3012, 0.5637, 0.6713], ["N", "2i", 0.3977, 0.7826, 0.1979], ["Br", "2i", 0.2512, 0.8982, 0.5254], ["Br", "2i", 0.4331, 0.266, 0.1653]], "relaxed_in": "r²SCAN+rVV10", "starting_structure": "a measured one from the Crystallography Open Database"}, "values": {"refractive_index_at_long_wavelengths": 1.86, "electronic_permittivity": 3.48, "refractive_index_at_589_nm": 1.96, "refractive_index_at_589_nm_by_polarisation": {"at 24° from c": 1.55, "at 34° from b": 2.06, "at 30° from a": 2.21}, "birefringence_at_long_wavelengths": 0.56, "birefringence_at_589_nm": 0.665, "abbe_number": null, "onset_of_direct_absorption_at_1_per_μm_eV": 2.39, "onset_above_band_gap_eV": 0.11, "onset_of_direct_absorption_at_10_per_μm_eV": 3.68, "direct_absorption_at_589_nm_per_μm": 0, "efficiency_of_an_ideal_solar_cell_0.5_μm_thick_by_direct_absorption_percent": 9.5}, "ground_state": {"method": "r²SCAN+rVV10", "program": "dft", "energy_above_hull_meV_per_atom": 434, "magnetic_order": "none"}, "notes_on_the_results": {"notes": ["Every transition is moved up by 0.81 eV, which makes the least direct gap 2.35 eV, as in HSE06. The band gap in HSE06 is 2.29 eV, and without phonons nothing is absorbed between the two.", "The transition across r²SCAN+rVV10's least direct gap, at a point near k = (−0.49, 0.3, 0.32), is forbidden or nearly so: its Kane energy 2|p|²/m is under 0.01 eV. The first transition at that point whose mean Kane energy is 1 eV or more lies 2.63 eV higher.", "Some polarisation reaches 1 per μm at 2.37 eV, and at 2.74 eV all of them do, a spread of 0.36 eV. The first polarisation lies at 46° from a and the last at 26° from c, 90° apart.", "Up to 9 eV, the mean ε₂, smoothed by 0.1 eV, has peaks of 0.38 at 2.6 eV, 4.5 at 5.1 eV and 2.4 at 7.3 eV.", "The mean index rises by 0.0657 from 656 to 486 nm, for an Abbe number of 14.6, which doesn't count, since the crystal absorbs at or near those wavelengths.", "Sunlight (AM1.5G) offers 9.2 mA/cm² above the band gap of 2.29 eV, of which a film 500 nm thick on a mirror, with no reflection at its front, absorbs 5.3 by direct transitions. With only the radiative loss of a perfect absorber with that gap, a film's efficiency would be 9.5%.", "The remaining notes are on the crystal's structure and ground state.", "In our tests on crystals of molecules, so narrow a gap in r²SCAN+rVV10 was typically 25 to 40% narrower than HSE06's, which may itself be too narrow."]}, "run_times": {"this_property": ["HSE06 single point with band energies (62 atoms, 12 k-points, bands at 7 k-points): 25 s on 32 vCPUs (AMD EPYC).", "r²SCAN+rVV10 single point with independent-particle optics (62 atoms, 30 k-points, 289 bands, k·p interpolation between the k-points): 69 s on 16 vCPUs (Intel Xeon).", "r²SCAN+rVV10 single point with independent-particle optics (62 atoms, 30 k-points, 1 k-point for the optics, 83 empty bands): 53 s on 16 vCPUs (Intel Xeon).", "Together these used 46 vCPU-minutes."]}}